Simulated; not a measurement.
{"formula": "Co2NbIn", "space_group": "Fm-3m", "property": "plasma frequency and Fermi velocity", "method": {"name": "r²SCAN", "program": "The DFT code and BoltzTraP2 26.3.1", "known_error": "In our tests on 28 metals, its plasma frequencies missed the measured ones by 13% in the median and were mostly too high, most of all in the magnets Fe and FeSn, at 1.7 and 2.6 times the measured."}, "notes": ["BoltzTraP2 interpolated the bands from 286 irreducible k-points. The sums over the Fermi surface are at 300 K, without spin–orbit coupling. The plasma frequency is Drude's, unscreened. All electrons are taken to have one mean free path λ, which isn't calculated. Correlations that make electrons heavier are left out.", "These are the figures of the magnetic order that is given, and can change much with that order.", "The remaining notes are on the crystal's structure and ground state.", "r²SCAN can give a metal moments that are too large, or that the real one lacks, and can choose the wrong order."], "values": {"plasma_frequency_eV": 2.96, "rms_fermi_velocity_1e5_m_per_s": 4.86, "resistivity_times_mean_free_path_1e-16_ohm_m2": 27.9, "spin_polarisation_of_current_percent": 100}, "structure": {"cell": {"a": 6.14}, "sites": [["Co", "8c", 0.25, 0.25, 0.25], ["Nb", "4a", 0, 0, 0], ["In", "4b", 0.5, 0.5, 0.5]], "relaxed_in": "r²SCAN", "starting_structure": "a calculated one from the Open Quantum Materials Database"}, "ground_state": {"method": "r²SCAN", "program": "dft", "energy_above_hull_meV_per_atom": 0, "magnetic_order": "ferromagnetic"}, "notes_on_the_results": {"notes": ["The mean plasma frequency is 2.96 eV for the majority spin and 0.07 eV for the minority spin, which add in squares. In these sums the two spins have 0.20 and 0.00 states per eV and atom. With one relaxation time, the current's spin polarisation is 100%, in favour of the majority spin."]}, "run_times": {"this_property": ["r²SCAN single point with band energies, 5 runs (4 atoms, 15×15×15 k-mesh, spin-polarised): from 15 s (bands at 56 k-points) to 23 s (bands at 320 k-points) on 4 vCPUs (AMD EPYC), summing to 98 s.", "BoltzTraP2, band interpolation and Boltzmann transport, 3 runs (4 atoms, 7 bands): from 7 s (56 irreducible k-points) to 8 s (120 irreducible k-points) on 4 vCPUs (Intel Xeon), summing to 22 s.", "Together these used 8.0 vCPU-minutes."]}}